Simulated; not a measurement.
{"formula": "LiBH3", "space_group": "C2/m", "property": "band gap", "method": {"name": "HSE06, without phonons or spin–orbit coupling, but for the values that name the coupling", "program": "dft"}, "notes": ["HSE06's band edges were sought on its k-mesh, at points where the ground state's bands lie at or near their edges, and where its own levels pointed to a narrower gap. So a place that symmetry doesn't fix is usually taken from those bands, and is only rough.", "Coordinates of k are in the reciprocal axes of the conventional cell."], "values": {"band_gap_eV": 6.23, "gap_type": "indirect", "valence_top_at": "zone-boundary point k = (0, 0, 0.5)", "conduction_bottom_at": "near k = (0.29, 0.55, 0.06)", "least_direct_gap_eV": 6.54, "least_direct_gap_at": "near k = (0, 0.2, 0.5)", "band_gap_with_spin_orbit_eV": 6.23}, "structure": {"cell": {"a": 7.299, "b": 4.285, "c": 4.851, "beta": 106.98}, "sites": [["Li", "4i", 0.1977, 0, 0.2194], ["B", "4i", 0.0914, 0, 0.6645], ["H", "4i", 0.2562, 0, 0.6482], ["H", "8j", 0.0805, 0.2285, 0.8134]], "relaxed_in": "r²SCAN", "starting_structure": "a calculated one from the Alexandria database"}, "ground_state": {"method": "r²SCAN", "program": "dft", "energy_above_hull_meV_per_atom": 10, "band_gap_eV": 5.54, "magnetic_order": "none"}, "notes_on_the_results": {"notes": ["Spin–orbit coupling doesn't change the gap in r²SCAN on this structure, and so is taken not to change HSE06's."], "on_the_method": {"known_error": "In our tests on 19 crystals other than halides to which it gave over 6 eV, HSE06 missed the measured gap, mostly an edge of absorption, by 0.65 eV on average, and was usually too narrow."}}, "run_times": {"this_property": ["HSE06 single point with band energies (10 atoms, 72 k-points, bands at 9 k-points): 5 s on 16 vCPUs (Intel Xeon).", "r²SCAN+SOC single point with band energies (10 atoms, 144 k-points, with a search for the band edges over many further k-points): 15 s on 16 vCPUs (Intel Xeon).", "Together these used 5.3 vCPU-minutes.", "Of these, the runs added for a study of the band edges with spin–orbit coupling (methods run: r²SCAN+SOC) used 4.0 vCPU-minutes.", "A calculation may also rest on runs that weren't added for it."]}}